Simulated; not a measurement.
{"formula": "La6AlTe2", "space_group": "P-62m", "property": "relaxed structure and formation energy", "method": {"name": "r²SCAN+rVV10", "program": "dft", "known_error": "On compounds with a large volume per atom in our tests, it missed measured formation enthalpies by 0.06 eV per atom and volumes by 1.7% on average. Its competing phases and elements may have used any of our builds. Put on one zero, their energies agreed within 0.13 meV per atom in nine of ten, but about one magnetic run in fifty ended in another state."}, "notes": ["A learned potential took the relaxation's first steps, and DFT finished it. No distortion of lower symmetry was looked for, except any that an order of spins or orbitals brings, so the crystal may be unstable against one.", "The values with spin–orbit coupling rest on a further run, with no atom moved and the spins started along c. All the others leave it out.", "The hull is built from a list of measured and predicted phases of these elements, in the same method. Most of those were relaxed by a learned potential and then loosely by DFT, which in a few left the potential's cell as it was.", "The states at the Fermi level are averaged over about 0.1 eV.", "A label such as La1 counts that element's sites, in the structure's order.", "The formation energy is relative to double hcp La, fcc Al and trigonal Te.", "Our list of phases has no other structure of this formula, so none was compared.", "r²SCAN+rVV10 can give a metal moments that are too large, or that the real one lacks, and can choose the wrong order."], "caution": "Some of these results are doubtful; see the notes after them.", "structure": {"cell": {"a": 8.693, "c": 4.423}, "sites": [["La", "3f", 0.4215, 0, 0], ["La", "3g", 0.7498, 0, 0.5], ["Al", "1a", 0, 0, 0], ["Te", "2d", "1/3", "2/3", 0.5]], "relaxed_in": "r²SCAN+rVV10", "before_relaxation": {"source": "a calculated one from the Alexandria database", "space_group": "P-62m", "cell": {"a": 8.741, "c": 4.383}, "sites": [["La", "3f", 0.4222, 0, 0], ["La", "3g", 0.7498, 0, 0.5], ["Al", "1a", 0, 0, 0], ["Te", "2d", "1/3", "2/3", 0.5]]}}, "values": {"formation_energy_eV_per_atom": -0.905, "energy_above_hull_meV_per_atom": 35, "cohesive_energy_eV_per_atom": 4.7, "band_gap_eV": 0.0, "states_at_fermi_level_per_eV_per_atom": 0.74, "unenhanced_sommerfeld_coefficient_mJ_per_K2_per_mol_of_atoms": 1.75, "density_g_per_cm3": 6.4, "volume_Å3_per_atom": 32.16, "magnetic_order": "ferrimagnetic", "kind_of_order_is_decided_in_this_method": false, "net_moment_μB_per_formula_unit": 1.41, "formation_energy_with_spin_orbit_eV_per_atom": -0.902, "band_gap_with_spin_orbit_eV": 0.0, "dimensions_of_bonding": 3, "is_polar": false, "nearest_neighbours_Å": {"La–Al": 3.1, "La–Te": 3.32}, "neighbours": {"La1": "4 Te at 3.41 Å, 6 La (2 at 3.61 and 4 at 3.88 Å) and 1 Al at 3.66 Å", "La2": "2 Al at 3.10 Å, 2 Te at 3.32 Å and 8 La (2 at 3.61, 2 at 3.77 and 4 at 3.88 Å)", "Al": "9 La (6 at 3.10 and 3 at 3.66 Å)", "Te": "9 La (3 at 3.32 and 6 at 3.41 Å)"}, "lowest_mixture_of_other_formulas": [{"formula": "La3Al", "space_group": "P6_3/mmc", "share_of_atoms": 0.444, "formation_energy_eV_per_atom": -0.265, "structure_is_from": "the Materials Project"}, {"formula": "La2Te", "space_group": "I4/mmm", "share_of_atoms": 0.333, "formation_energy_eV_per_atom": -1.236, "structure_is_from": "Alexandria"}, {"formula": "LaTe", "space_group": "Fm-3m", "share_of_atoms": 0.222, "formation_energy_eV_per_atom": -1.842, "structure_is_from": "the Materials Project"}], "energy_above_that_mixture_meV_per_atom": 35}, "notes_on_the_results": {"notes": ["Through its 4 Te, La1 shares edges with 8 La, and corners with 16 La (La–Te–La 70 to 139°). Through its 2 Te, La2 shares edges with 2 La, and corners with 12 La (La–Te–La 70 to 139°). That count leaves out Al.", "The magnetic order is undecided, since the lowest states are too close to rank with confidence.", "In its magnetic order, a distortion strains the crystal by up to 0.3% and shifts atoms by up to 0.05 Å, which is averaged out in the structure that is given. Before that averaging, 2/3 of La1 has 4 Te at 3.40 Å and 1/3 has 4 Te at 3.44 Å.", "Its states at the Fermi level have no value with spin–orbit coupling, since the ground state and the further runs with it and without it don't all have the same net moment, which may or may not be the coupling's doing."]}, "run_times": {"relaxation_and_ground_state": ["The learned potential PET-MAD, first guess at the structure, which DFT may not use (9 atoms): 12 s on 4 vCPUs (AMD EPYC).", "r²SCAN+rVV10 single point, 5 runs (9 atoms): from 14 s (225 k-points, light settings) to 46 s (225 k-points, spin-polarised, light settings) on 4 vCPUs (AMD EPYC), summing to 2.7 min.", "r²SCAN+rVV10 single point, 14 runs (spin-polarised): from 15 s (9 atoms, 324 k-points, light settings) to 1.7 min (18 atoms, 198 k-points) on 16 vCPUs (AMD EPYC), summing to 8.9 min.", "r²SCAN+rVV10 relaxation, 5 runs (spin-polarised): from 30 s (9 atoms, 225 k-points, 5 steps) to 2.4 min (9 atoms, 225 k-points, 9 steps) on 16 vCPUs (AMD EPYC), summing to 7.6 min.", "r²SCAN+rVV10 single point with band energies (9 atoms, 396 k-points, bands at 160 k-points, spin-polarised): 86 s on 16 vCPUs (AMD EPYC).", "r²SCAN+rVV10 single point with density of states (9 atoms, 64 k-points, 512-point k-mesh for the density of states, spin-polarised): 53 s on 16 vCPUs (AMD EPYC).", "r²SCAN+rVV10+SOC single point with density of states (9 atoms, 64 k-points, 512-point k-mesh for the density of states): 1.9 min on 16 vCPUs (AMD EPYC).", "Together these used 5.7 vCPU-hours."]}}